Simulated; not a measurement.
{"formula": "SrPd2Ge", "space_group": "P6_3/mmc", "property": "Bader charges", "method": {"name": "r²SCAN, with Bader's analysis of the density", "program": "our DFT code", "known_error": "In our tests on over 100 crystals, our DFT code's and VASP's mean charges of an element differed by 0.01 e in the median, and by about 0.3 e at most, in perchlorates, where our DFT code's match a calculation with all the electrons."}, "notes": ["A Bader charge is not an oxidation state: in a salt it's usually smaller, and in an alloy it also counts how the atoms share the space.", "Our own script averages the atoms' charges, and gives any maximum of the density on a bond between two like atoms of a non-metal or metalloid to those atoms.", "Electrons between the atoms, as in an electride, count as an atom's unless the density has a maximum there."], "structure": {"cell": {"a": 4.369, "c": 10.539}, "sites": [["Sr", "2c", "1/3", "2/3", 0.25], ["Pd", "4f", "1/3", "2/3", 0.5486], ["Ge", "2a", 0, 0, 0]], "relaxed_in": "r²SCAN", "starting_structure": "a calculated one from the Alexandria database"}, "values": {"mean_charges_e": {"Sr": 1.42, "Pd": -0.67, "Ge": -0.08}, "mean_basin_volumes_Å3": {"Sr": 20.0, "Pd": 22.8, "Ge": 21.6}}, "ground_state": {"method": "r²SCAN", "program": "our DFT code", "energy_above_hull_meV_per_atom": 42, "magnetic_order": "none"}, "notes_on_the_results": {"notes": ["The remaining notes are on the crystal's structure and ground state.", "Another structure of this formula, one from Alexandria in space group Pnma, lies 36 meV per atom below the crystal."]}, "run_times": {"this_property": ["Our DFT code, r²SCAN single point with Bader charges (8 atoms, 605 k-points): 28 s on 4 vCPUs (Intel Xeon)."]}}